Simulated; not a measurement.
{"material": "amorphous SiO₂/largely crystalline HfO₂ with an oxide layer of 50% Ge and 50% Zr", "family": "dipole layers between amorphous silica and largely crystalline hafnia", "design": {"dopant": "Ge", "codopant": "Zr", "share": 50}, "added_cations_1e14_per_cm2": {"Ge": 3.63, "Zr": 3.63}, "method": "Learned potentials made this structure. NEP89 quenched the two films, and PET-MAD relaxed them, and then, with every mass set to 25 u, melted the middle of the stack at 5000 K, held it at 3200 K for 4.5 ps, cooled it to 1400 K in 9 ps and then to 100 K, and relaxed it. r²SCAN at 500 eV (PAW, Γ point, dipole correction) then relaxed it for up to 12 steps, towards 0.12 eV/Å. Atoms tagged 0 stayed where the potentials put them, and those tagged 2 moved as one body. The undoped stacks' and crystalline oxides' values were calculated beforehand in the DFT code, with the same PAW files. A threshold shift is the vacuum step of a blank, which is the same stack with a layer of HfO₂, less this stack's.", "check_against_measurements": "This method missed its check: for six elements, differences between mean shifts were 0.32 V off, where 0.25 was allowed and predicting no change gives 0.44. That supports a large change's direction, and not its size. The other quantities are unchecked. No measured shift was compared for Ge. No measured shift was compared for Zr.", "limits": "There is no silicon channel, gate metal or fixed charge, and the layer was put at the interface by hand. The potentials have no explicit long-range electrostatics. PET-MAD's energies favour large dipoles more than r²SCAN's do, so it probably exaggerates differences between layers. The slab's free faces can set its gap. The melt's height is fixed by an assumed volume for each oxide, which the added thickness mostly repeats.", "note": "This is one small glass. Its step scatters from glass to glass by 0.6 to 1.2 V, depending on the layer, so only the mean of many is a prediction. A state's shares are as the DFT code divides it among the atoms, and another division would give other shares.", "zero_of_the_shifts": "The blank only adds HfO₂ to HfO₂, which should shift nothing, yet its vacuum step lies 0.26 ± 0.05 V from that of the stack with no layer, for an unknown cause. So the zero of these shifts is unsure by about that much, and those from the blank were mostly more negative than the measured ones. This layer's mean shift is negative from the blank and positive from the stack with no layer, so the calculation doesn't show which way it moves a threshold.", "threshold_shift_of_all_cells_V": {"mean": -0.046, "standard_error": 0.062, "cells": 127, "mean_from_the_stack_with_no_layer": 0.218}, "r2SCAN": {"vacuum_step_hafnia_less_silica_eV": -0.754, "slab_gap_eV": 3.311, "highest_filled_state_shares": {"Si": 0.0, "O": 0.94, "Hf": 0.06, "Ge": 0.0, "Zr": 0.0}, "lowest_empty_state_shares": {"Si": 0.0, "O": 0.45, "Hf": 0.52, "Ge": 0.02, "Zr": 0.01}, "threshold_shift_V": -0.406, "largest_force_left_eV_per_angstrom": 0.105, "dopants": {"Ge": {"effective_coordination_number": 3.95, "oxygen_bond_angstrom": 1.753, "share_of_its_oxygens_on_Si": 0.07, "share_of_its_oxygens_on_Hf": 0.67}, "Zr": {"effective_coordination_number": 4.81, "oxygen_bond_angstrom": 2.048, "share_of_its_oxygens_on_Si": 0.16, "share_of_its_oxygens_on_Hf": 0.68}}, "Si_O_Si_bridges": 47, "oxygens_on_one_Si": 3, "O_O_bonds": 0}, "structure_from_the_learned_potentials": {"cell_angstrom": [10.5, 10.5, 30.0], "elements": "Si Si O O Si O Si O Si Si O O O O O O Si O O Si O O Si O O O O O Si O O O O Si O O Si Si O O Si O Si Si O O Si Si O O O O O O Si O O O O O O O Si O O Si O Si Si O O Si O O O O O O Hf O Hf O O O Hf O O O O O O O Hf O O Hf O O O Hf O Hf Hf Hf Hf O Hf O Hf Hf O Hf O O O O O Hf O O Hf Hf O O Hf Hf O O O O O O O O O Hf Hf O O O Hf O Hf Hf Ge O Zr O O O Ge Zr O O O O O O O O Ge Zr Zr O O O O Ge", "tags": "010100001110000111011110010011111110011000011100010101100011100111101110222111122111211111221222111121221221211221212112212121111211122211211112111111111111111111111111", "positions_angstrom": [[4.026, 0.804, 6.374], [8.05, 3.881, 11.947], [7.85, 9.579, 5.528], [7.682, 6.689, 10.142], [6.425, 9.243, 6.286], [7.815, 1.216, 8.742], [9.622, 6.257, 6.203], [5.628, 2.714, 9.021], [4.741, 7.846, 11.023], [2.775, 2.471, 10.933], [7.664, 5.396, 12.394], [0.784, 2.546, 5.683], [5.471, 4.987, 5.734], [0.204, 5.222, 5.503], [9.85, 6.064, 7.822], [5.292, 7.68, 9.5], [6.945, 2.132, 9.805], [1.956, 9.97, 9.846], [6.724, 6.075, 7.795], [6.335, 6.455, 9.275], [10.463, 4.345, 9.936], [3.67, 3.744, 10.515], [0.461, 4.19, 11.475], [9.876, 7.841, 5.856], [8.093, 5.905, 5.694], [4.565, 7.488, 14.686], [2.8, 4.302, 5.622], [1.184, 4.244, 7.696], [7.438, 6.852, 11.742], [6.506, 1.265, 11.093], [1.442, 6.39, 9.451], [2.208, 1.97, 9.512], [5.745, 1.856, 15.987], [4.717, 4.014, 9.315], [5.616, 5.176, 9.943], [3.598, 0.368, 7.908], [8.024, 10.09, 8.651], [1.871, 6.733, 11.002], [4.452, 9.402, 11.347], [4.524, 2.376, 6.218], [1.084, 0.961, 5.986], [5.212, 10.276, 5.902], [9.383, 9.387, 6.098], [8.654, 9.377, 11.297], [9.637, 3.775, 12.286], [3.609, 1.374, 11.768], [1.238, 4.073, 6.084], [2.177, 0.593, 8.696], [4.113, 4.438, 7.875], [5.699, 0.44, 13.247], [6.049, 7.687, 5.887], [3.471, 6.853, 11.176], [2.629, 0.649, 5.506], [7.631, 9.447, 10.086], [7.086, 1.184, 12.698], [6.734, 9.429, 7.888], [9.28, 9.691, 7.703], [1.032, 0.646, 7.574], [7.795, 3.408, 10.403], [1.517, 3.004, 11.786], [1.36, 8.136, 11.615], [10.432, 10.447, 5.405], [4.257, 4.004, 6.318], [8.499, 0.248, 12.193], [7.294, 2.817, 12.895], [0.998, 9.62, 11.11], [10.022, 9.468, 10.472], [0.467, 5.274, 8.716], [4.304, 0.083, 12.44], [8.455, 8.05, 12.212], [0.805, 0.158, 12.334], [6.55, 6.152, 6.201], [5.48, 9.78, 23.783], [7.946, 8.361, 22.441], [2.93, 9.904, 23.896], [10.358, 10.018, 15.164], [0.895, 6.572, 20.235], [0.266, 1.138, 21.933], [6.713, 4.209, 20.232], [10.453, 9.931, 23.939], [9.782, 1.357, 23.587], [8.057, 6.619, 16.583], [0.198, 8.359, 21.857], [6.26, 5.02, 18.289], [9.549, 4.694, 23.454], [8.464, 3.83, 16.365], [7.155, 2.537, 21.013], [7.131, 0.129, 20.228], [3.999, 6.313, 17.026], [0.204, 4.664, 21.749], [3.042, 6.561, 23.824], [7.97, 4.509, 22.27], [5.363, 1.43, 19.927], [0.546, 3.02, 23.733], [8.415, 6.386, 23.914], [6.702, 9.965, 22.214], [3.54, 1.624, 18.584], [1.924, 0.2, 17.117], [5.256, 8.44, 21.596], [0.46, 8.429, 19.51], [5.51, 1.305, 21.978], [3.755, 8.515, 19.956], [4.185, 8.243, 23.335], [1.875, 3.016, 22.208], [1.176, 3.439, 15.757], [2.698, 8.27, 21.921], [1.586, 9.967, 22.29], [0.022, 2.499, 14.529], [4.237, 1.057, 23.587], [8.443, 1.255, 19.175], [0.292, 5.437, 16.099], [9.607, 8.036, 23.491], [0.355, 6.446, 23.795], [2.397, 7.962, 18.494], [2.775, 4.808, 21.98], [4.755, 3.49, 19.951], [5.763, 1.747, 24.595], [0.269, 4.49, 19.657], [6.219, 7.997, 17.855], [8.632, 2.966, 24.295], [6.911, 6.335, 22.397], [1.897, 6.658, 17.007], [8.021, 0.876, 22.866], [5.512, 4.943, 21.824], [4.304, 4.944, 23.489], [6.881, 0.12, 15.794], [0.262, 8.159, 17.322], [4.275, 3.682, 17.014], [10.245, 0.328, 19.072], [3.461, 3.021, 23.658], [9.002, 8.413, 19.423], [1.987, 5.112, 18.337], [7.35, 6.243, 20.416], [5.534, 6.773, 23.771], [2.715, 1.152, 22.066], [1.668, 6.471, 22.226], [4.013, 4.984, 18.832], [4.703, 10.099, 19.471], [5.993, 4.3, 24.275], [1.876, 9.852, 20.174], [1.482, 1.327, 18.926], [4.253, 6.573, 19.861], [7.777, 7.139, 18.71], [6.822, 2.814, 23.356], [3.745, 8.966, 14.92], [1.564, 2.966, 20.156], [10.003, 0.819, 13.758], [6.652, 2.398, 18.572], [2.494, 5.127, 15.277], [2.728, 2.331, 15.275], [4.133, 4.993, 15.791], [6.15, 7.273, 16.022], [0.883, 2.71, 17.549], [3.304, 10.0, 13.596], [9.259, 3.184, 19.459], [2.183, 8.38, 15.604], [5.83, 5.081, 15.382], [7.985, 0.526, 17.33], [7.915, 0.946, 14.297], [5.924, 7.344, 12.029], [9.203, 5.332, 16.778], [3.8, 1.432, 16.605], [6.551, 3.518, 16.854], [1.181, 5.576, 11.918], [9.443, 5.69, 18.493], [7.015, 8.765, 15.173], [4.627, 10.039, 16.032], [0.946, 9.476, 16.368]]}, "structure_after_r2SCAN": {"cell_angstrom": [10.5, 10.5, 30.0], "elements": "Si Si O O Si O Si O Si Si O O O O O O Si O O Si O O Si O O O O O Si O O O O Si O O Si Si O O Si O Si Si O O Si Si O O O O O O Si O O O O O O O Si O O Si O Si Si O O Si O O O O O O Hf O Hf O O O Hf O O O O O O O Hf O O Hf O O O Hf O Hf Hf Hf Hf O Hf O Hf Hf O Hf O O O O O Hf O O Hf Hf O O Hf Hf O O O O O O O O O Hf Hf O O O Hf O Hf Hf Ge O Zr O O O Ge Zr O O O O O O O O Ge Zr Zr O O O O Ge", "tags": "010100001110000111011110010011111110011000011100010101100011100111101110222111122111211111221222111121221221211221212112212121111211122211211112111111111111111111111111", "positions_angstrom": [[4.026, 0.804, 6.374], [8.068, 3.857, 11.974], [7.85, 9.579, 5.528], [7.693, 6.657, 10.151], [6.425, 9.243, 6.286], [7.815, 1.216, 8.742], [9.622, 6.257, 6.203], [5.628, 2.714, 9.021], [4.757, 7.831, 11.027], [2.797, 2.441, 10.96], [7.67, 5.374, 12.412], [0.784, 2.546, 5.683], [5.471, 4.987, 5.734], [0.204, 5.222, 5.503], [9.85, 6.064, 7.822], [5.318, 7.68, 9.506], [6.945, 2.128, 9.813], [1.958, 9.955, 9.831], [6.724, 6.075, 7.795], [6.345, 6.444, 9.28], [10.47, 4.342, 9.94], [3.69, 3.715, 10.534], [0.48, 4.173, 11.476], [9.876, 7.841, 5.856], [8.093, 5.905, 5.694], [4.636, 7.407, 14.756], [2.8, 4.302, 5.622], [1.184, 4.244, 7.696], [7.451, 6.827, 11.751], [6.535, 1.254, 11.106], [1.453, 6.379, 9.448], [2.227, 1.954, 9.532], [5.81, 1.765, 16.09], [4.715, 4.008, 9.319], [5.611, 5.173, 9.941], [3.598, 0.368, 7.908], [8.024, 10.09, 8.651], [1.895, 6.712, 10.998], [4.457, 9.382, 11.362], [4.524, 2.376, 6.218], [1.084, 0.961, 5.986], [5.212, 10.276, 5.902], [9.383, 9.387, 6.098], [8.676, 9.356, 11.297], [9.658, 3.774, 12.295], [3.615, 1.342, 11.814], [1.238, 4.073, 6.084], [2.177, 0.593, 8.696], [4.113, 4.438, 7.875], [5.738, 0.4, 13.248], [6.049, 7.687, 5.887], [3.495, 6.828, 11.162], [2.629, 0.649, 5.506], [7.656, 9.437, 10.085], [7.127, 1.146, 12.71], [6.734, 9.429, 7.888], [9.28, 9.691, 7.703], [1.032, 0.646, 7.574], [7.792, 3.402, 10.426], [1.525, 2.979, 11.789], [1.395, 8.114, 11.613], [10.432, 10.447, 5.405], [4.257, 4.004, 6.318], [8.537, 0.225, 12.197], [7.342, 2.775, 12.927], [1.021, 9.593, 11.108], [10.046, 9.422, 10.481], [0.467, 5.274, 8.716], [4.324, 0.046, 12.477], [8.465, 8.028, 12.21], [0.84, 0.119, 12.342], [6.55, 6.152, 6.201], [5.527, 9.675, 23.902], [7.993, 8.256, 22.559], [2.977, 9.799, 24.015], [10.455, 9.958, 15.21], [0.926, 6.471, 20.337], [0.312, 1.043, 22.051], [6.786, 4.103, 20.36], [10.5, 9.826, 24.058], [9.829, 1.252, 23.705], [8.108, 6.523, 16.677], [0.251, 8.237, 21.984], [6.316, 4.914, 18.416], [9.596, 4.59, 23.572], [8.512, 3.729, 16.485], [7.214, 2.422, 21.117], [7.191, 0.039, 20.337], [4.05, 6.221, 17.133], [0.257, 4.565, 21.869], [3.088, 6.456, 23.942], [8.017, 4.404, 22.388], [5.42, 1.329, 20.041], [0.592, 2.915, 23.851], [8.462, 6.282, 24.033], [6.748, 9.86, 22.332], [3.594, 1.514, 18.683], [1.983, 0.09, 17.217], [5.302, 8.329, 21.72], [0.506, 8.342, 19.611], [5.556, 1.2, 22.096], [3.803, 8.41, 20.086], [4.232, 8.138, 23.453], [1.922, 2.911, 22.326], [1.229, 3.336, 15.834], [2.745, 8.165, 22.039], [1.633, 9.862, 22.408], [0.072, 2.438, 14.565], [4.284, 0.952, 23.706], [8.496, 1.163, 19.277], [0.352, 5.339, 16.197], [9.654, 7.931, 23.61], [0.402, 6.342, 23.914], [2.432, 7.858, 18.612], [2.822, 4.703, 22.098], [4.817, 3.382, 20.065], [5.809, 1.642, 24.713], [0.326, 4.408, 19.778], [6.269, 7.89, 17.956], [8.679, 2.862, 24.414], [6.958, 6.23, 22.515], [1.956, 6.563, 17.122], [8.068, 0.772, 22.984], [5.565, 4.831, 21.944], [4.351, 4.839, 23.607], [6.969, 0.06, 15.854], [0.319, 8.071, 17.398], [4.331, 3.593, 17.109], [10.301, 0.226, 19.173], [3.508, 2.916, 23.776], [9.049, 8.292, 19.51], [2.041, 5.011, 18.438], [7.417, 6.139, 20.536], [5.58, 6.668, 23.889], [2.762, 1.047, 22.184], [1.715, 6.366, 22.344], [4.067, 4.863, 18.949], [4.752, 9.99, 19.607], [6.04, 4.195, 24.393], [1.925, 9.751, 20.297], [1.535, 1.233, 19.016], [4.275, 6.455, 19.974], [7.823, 7.015, 18.814], [6.869, 2.709, 23.474], [3.805, 8.882, 14.976], [1.612, 2.87, 20.258], [10.058, 0.752, 13.807], [6.707, 2.286, 18.674], [2.566, 5.004, 15.366], [2.772, 2.205, 15.377], [4.201, 4.917, 15.888], [6.215, 7.211, 16.113], [0.944, 2.6, 17.624], [3.367, 9.923, 13.65], [9.31, 3.091, 19.577], [2.259, 8.296, 15.684], [5.898, 5.008, 15.499], [8.057, 0.455, 17.398], [7.964, 0.877, 14.323], [5.938, 7.325, 12.031], [9.259, 5.239, 16.863], [3.86, 1.335, 16.706], [6.603, 3.425, 16.972], [1.214, 5.552, 11.916], [9.497, 5.58, 18.582], [7.095, 8.693, 15.263], [4.691, 9.959, 16.082], [1.008, 9.381, 16.436]]}, "run_times": ["melt and quench of 2 cells with the learned potential PET-MAD, 64 runs (168 atoms): 2,109 to 6,136 s each on 4 vCPUs (AMD EPYC, Intel Xeon).", "r²SCAN relaxation, 128 runs (168 atoms): 109 to 1,569 s each on 16 vCPUs (AMD EPYC, Intel Xeon).", "HSE06 single point, 4 runs (168 atoms): 424 to 1,477 s each on 16 vCPUs (AMD EPYC, Intel Xeon)."]}